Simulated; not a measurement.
{"formula": "EuRe2O8", "space_group": "P-3m1", "property": "orbital make-up of the electronic states", "method": {"name": "r²SCAN+rVV10, with Löwdin's projections of the states", "program": "our DFT code", "known_error": "In our tests on 61 crystals, our DFT code and VASP agreed within 0.05 eV on a centre and 1 point on a share nine times in ten, but another choice of orbitals often changes a share by 10 to 60% of itself, and typically moves a centre by 0.1 eV, or by 0.3 for an early metal's d and 0.7 for a metal's p."}, "notes": ["Our DFT code projects the states on free atoms' orbitals, made orthogonal by Löwdin's method, and our own script averages over energy, so counts and shares are approximate.", "A shell's centre is the mean energy of the middle 80% of its filled states, over all its element's atoms, and its marks are the means around their 10% and 90% points. Its count includes its share of the bonds, so a formally empty shell has one too.", "What a shell has below the lowest energy that is counted, as in the 2s bands of N, O and F, is left out, so its count can be short.", "Energies are from the valence-band top, and states are counted down to −12 eV. A shell may have gaps between its marks, so its centre is a mean and needn't be a level. Weight in a distant band can pull a mark far out, and the centre too.", "The shares of the highest filled and the lowest empty state are means over any states that are degenerate with them. Those within 0.3 eV can differ, since a flatter band nearby can outweigh that state.", "The rest of the states lies in shells that aren't named, such as most elements' outer s, or in no orbital, as between the atoms. Most metals' empty p shells aren't projected on, so their neighbours' counts and shares take in part of that weight.", "The d shell of Eu is wide enough to take in part of the neighbours' states, so its weight in the filled states can be too high.", "These states are calculated without spin–orbit coupling, which would split Eu 4f and Re 5d, and could mix or swap the make-up of the band edges.", "The remaining notes are on the crystal's structure and ground state.", "r²SCAN can make the volume of a compound of divalent Eu 5% too small.", "r²SCAN puts europium's filled 4f states too high, so the real gap may be much wider than r²SCAN's.", "r²SCAN+rVV10 can choose the wrong magnetic order, or give one to a crystal that really has none."], "caution": "The crystal's structure or ground state is in some doubt; see the notes after the results.", "values": {"filled_shells": {"Eu 5d": {"electrons_per_atom": 0.8, "centre_eV": -6.77, "lower_mark_eV": -8.6, "upper_mark_eV": -4.6}, "Eu 4f": {"electrons_per_atom": 6.8, "centre_eV": -0.15, "lower_mark_eV": -0.2, "upper_mark_eV": 0.0}, "Re 5d": {"electrons_per_atom": 3.9, "centre_eV": -8.0, "lower_mark_eV": -8.5, "upper_mark_eV": -7.3}, "O 2p": {"electrons_per_atom": 4.7, "centre_eV": -5.85, "lower_mark_eV": -8.3, "upper_mark_eV": -4.3}}, "shares_within_0.3_eV_of_the_valence_band_top_percent": {"Eu 4f": 95, "Re 5d": 2, "O 2p": 2, "the rest": 1}, "shares_within_0.3_eV_of_the_conduction_band_bottom_percent": {"Re 5d": 45, "O 2p": 31, "Eu 5d": 13, "Eu 4f": 9, "the rest": 3}, "shares_of_the_highest_filled_state_percent": {"Eu 4f": 96, "O 2p": 2, "Re 5d": 1, "the rest": 1}, "shares_of_the_lowest_empty_state_percent": {"Re 5d": 50, "O 2p": 29, "Eu 5d": 19, "the rest": 2}, "other_spins_edge_below_the_valence_band_top_eV": 4.09, "other_spins_edge_above_the_conduction_band_bottom_eV": 0.21, "top_and_bottom_have_opposite_spins": false}, "structure": {"cell": {"a": 6.465, "c": 4.835}, "sites": [["Eu", "1a", 0, 0, 0], ["Re", "2d", "1/3", "2/3", 0.3632], ["O", "2d", "1/3", "2/3", 0.7175], ["O", "6i", 0.1852, 0.8148, 0.2553]], "relaxed_in": "r²SCAN+rVV10", "starting_structure": "a calculated one from the Materials Project"}, "ground_state": {"method": "r²SCAN+rVV10", "program": "our DFT code", "energy_above_hull_meV_per_atom": 2, "magnetic_order": "ferromagnetic", "kind_of_order_is_decided_in_this_method": false}, "notes_on_the_results": {"notes": ["The remaining notes are on the crystal's structure and ground state.", "The crystal's relaxation began in space group P-3 with 11 atoms in the primitive cell, and ended within 0.03 Å of the higher symmetry of space group P-3m1.", "The magnetic order is undecided, since the lowest states are too close to rank with confidence."]}, "run_times": {"this_property": ["Our DFT code, r²SCAN+rVV10 single point with density of states (11 atoms, 392 k-points, 1,200-point k-mesh for the density of states, spin-polarised): 56 s on 16 vCPUs (Intel Xeon)."]}}